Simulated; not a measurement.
{"fragment": "Al(C2H5)2(MeCp)", "formula": "AlC10H17", "abbreviations": {"MeCp": "methylcyclopentadienyl, C6H7"}, "face": "D0₂₃-ZrAl₃(110)", "about": "Part of a network of reactions for the thermal atomic layer deposition of ZrAl3 on itself. The slab was cut from the crystal at rev-vdW-DF2's lattice (a = 4.007, c = 17.296 Å), and is 8.6 Å thick, with its lowest 57% of atoms held and Al outermost. In rev-vdW-DF2 it had the lowest surface energy of 26 endings of 5 low-index faces that aren't polar, each in its smallest cell, at chemical potentials midway between those of the film's equilibria with its two neighbouring solids. In rev-vdW-DF2's tests of this slab with Cl, CO and an adatom, a finer k-mesh than the energies' moved an energy of adsorption by up to 0.03 eV (1.9%), a wider cell (where the site was the same) by 0.01 eV (0.7%), and more held layers by 0.05 eV (3.6%), where the percentages are of those energies' mean size. The film is taken to be this form of the crystal, though it may grow in another, or be amorphous.", "method": "Plane-wave PAW DFT. rev-vdW-DF2 made the structures and vibrations, from starts that learned potentials proposed, and r²SCAN+rVV10, optB88-vdW and RPBE are single points on those structures. optB88-vdW is close kin to rev-vdW-DF2, so their agreement shows little, and RPBE has no dispersion, so it binds large fragments too weakly. A star marks what is adsorbed. Each fragment is alone in its cell on a clean face, where a film that grows is crowded and rough. Energies are electronic, with no zero-point energy unless they say so. The slab is Al110Zr30, with its lowest 80 atoms held, in a cell of 2.45 nm² by 27.5 Å, with a dipole correction. Its k-mesh is 2×2 shifted for structures and 2×2 shifted for energies, which are extrapolated from a Gaussian smearing of 0.2 eV. Each energy had a search for lower electronic states. rev-vdW-DF2's also tested for a magnet, and the other methods have spin only where it found one. Free molecules and solids were relaxed in rev-vdW-DF2 too, in cells and meshes of their own, and each method has one cutoff for them and the slab. Atoms count as bonded within 1.22 times the sum of their covalent radii plus 0.1 Å, and hollows of different stacking aren't told apart. Wavenumbers are with the slab held still, so by the reduced mass the stretch of a bond to one of its atoms is too low, by up to about half where that atom is much the lighter.", "search": "The learned potential PET-MAD relaxed 112 starts, which were made by docking it at random sites. It then tried 96 changes to the lowest. Another learned potential relaxed 144 more starts. DFT relaxed 4 of the proposed structures.", "known_errors": ["Against 9 binding energies of H, O and small molecules on Ru, Rh and Ir, derived from measurements, the mean absolute error was 0.33 eV (29% of the mean size) in rev-vdW-DF2, 0.49 (43%) in r²SCAN+rVV10, 0.33 (29%) in optB88-vdW and 0.29 (25%) in RPBE. In rev-vdW-DF2, all of them were too strong. RPBE's error is mostly that of NH₃ and two alkanes, which it binds too weakly or not at all. In rev-vdW-DF2, 7 differences between them of over 0.2 eV (0.61 on average) were 25% off, and 100% had the right sign. So rev-vdW-DF2 missed our pass mark (0.2 eV and 25%, with differences under 50% off and 85% right in sign). Trends between faces are barely tested. No measured case had a halogen, a precursor or a large ligand, or was on Mo or a compound.", "In all 26 whole reactions that were checked against tabulated enthalpies (of metal halides, carbonyls and RuO₄), all four methods put the way from the gaseous precursor to the film too far uphill, by a mean 1.6 to 1.9 eV a molecule (47% to 57% of the mean size). Their spread doesn't show this error, and how it's shared among the steps is unknown.", "A random 75 early fragments were searched again, about three times as hard and from another seed. In rev-vdW-DF2 that found a state over 0.1 eV lower (3% of a mean formation energy) in 6 of them, by at most 0.8 eV. The larger ones among them had had about 50 to 65 starts on PET-MAD, where later ones have 112."], "first_starts_that_became_something_else_on_PET-MAD": {"Al(C2H5)(MeCp)* + C2H5*": 14, "Al(C2H5)2* + (MeCp)*": 1, "Al(CH3CH2CHCHCHCHCCH3)(C2H5)*": 1}, "adsorption_energy_eV": {"reaction": "Al(C2H5)2(MeCp)(g) → Al(C2H5)2(MeCp)*", "rev-vdW-DF2": -1.21, "r²SCAN+rVV10": -1.22, "optB88-vdW": -1.29, "RPBE": 0.24, "range": "1.53 eV, 155% of their mean size (0.08 eV without RPBE)", "signs": "differ, but only by RPBE's"}, "formation_energy_eV": {"reaction": "Al(solid) + 10 CH4(g) → Al(C2H5)2(MeCp)* + 11.5 H2(g)", "rev-vdW-DF2": 7.95, "r²SCAN+rVV10": 9.02, "optB88-vdW": 7.67, "RPBE": 10.76, "range": "3.09 eV, 35% of their mean size (1.35 eV without RPBE)", "signs": "agree"}, "desorption": {"about": "Whole, by detailed balance with an ideal gas, assuming that every collision sticks with no barrier, on 15 sites a nm². It may react sooner. The adsorbate's atoms vibrate harmonically on a rigid slab, with imaginary modes and those under 50 cm⁻¹ raised to that, which understates the entropy of what is loosely bound.", "°C": [200, 300, 400], "rev-vdW-DF2_zero_point_change_on_adsorbing_eV": -0.03, "free_energy_of_adsorption_at_10_Pa_eV": {"rev-vdW-DF2": [0.19, 0.48, 0.77], "r²SCAN+rVV10": [0.18, 0.47, 0.75], "optB88-vdW": [0.11, 0.4, 0.68]}, "log10_rate_constant_per_s": {"rev-vdW-DF2": [5.8, 8.0, 9.5], "r²SCAN+rVV10": [5.7, 7.9, 9.4], "optB88-vdW": [5.0, 7.3, 8.8], "range": [0.8, 0.7, 0.7]}, "unbound_at_this_structure_or_too_weakly_bound_for_a_rate_in": ["RPBE"]}, "in_rev-vdW-DF2": {"bonded": "Al to 2 Al; C to 1 Al (×2)", "bonds_to_the_slab_Å": {"Al1–Al(s)": [2.82, 2.85], "C21–Al(s)": [2.37], "C23–Al(s)": [2.42]}, "own_bonds_Å": {"Al1–C2": 2.02, "C2–C5": 1.54, "Al1–C9": 2.02, "C9–C12": 1.53, "C16–C20": 1.49, "C20–C21": 1.4, "C21–C23": 1.46, "C23–C25": 1.39, "Al1–C27": 2.18, "C20–C27": 1.45, "C25–C27": 1.45}, "bader_charge_e": -0.52, "bader_charges_e": {"Al1": 1.77, "C2": -0.64, "C5": 0.03, "C9": -0.63, "C12": 0.02, "C16": 0.02, "C20": -0.03, "C21": -0.31, "C23": -0.27, "C25": -0.09, "C27": -0.43}, "work_function_eV": {"clean": 4.21, "with_it": 3.89}, "largest_move_of_a_slab_atom_Å": 0.09, "wavenumbers_cm-1": "36 43 55 68 78 84 97 100 107 120 135 138 153 169 185 189 215 227 272 287 310 352 490 551 564 583 610 616 621 722 740 780 815 852 889 908 924 926 933 953 962 981 987 1001 1016 1073 1146 1148 1169 1195 1207 1217 1306 1344 1352 1359 1362 1387 1394 1408 1423 1430 1433 1441 1443 1456 1469 2870 2903 2904 2914 2918 2945 2946 2953 2966 2971 2975 2977 2989 3015 3087 3101 3119", "structure_Å": "Al1 0.00 0.00 2.05; C2 -1.86 0.41 2.74; H3 -2.21 1.40 2.37; H4 -2.58 -0.33 2.35; C5 -1.88 0.39 4.28; H6 -2.90 0.54 4.67; H7 -1.26 1.18 4.72; H8 -1.52 -0.57 4.68; C9 0.79 -1.61 2.97; H10 1.77 -1.92 2.58; H11 0.98 -1.24 4.00; C12 -0.16 -2.82 3.02; H13 -1.14 -2.56 3.45; H14 0.25 -3.64 3.63; H15 -0.35 -3.22 2.01; C16 3.50 0.63 3.09; H17 3.45 -0.18 2.34; H18 3.24 0.19 4.07; H19 4.54 0.99 3.13; C20 2.56 1.73 2.74; C21 2.90 3.01 2.28; H22 3.92 3.41 2.27; C23 1.69 3.83 2.24; H24 1.68 4.91 2.15; C25 0.63 3.02 2.63; H26 -0.40 3.35 2.77; C27 1.11 1.68 2.89; H28 0.73 1.18 3.79; Al(s) -1.50 0.15 -0.34; Al(s) 0.94 -1.33 -0.30; Al(s) 3.24 2.32 0.03; Al(s) 0.70 3.84 0.03"}, "doubts": ["Some of these results are doubtful; see the notes after them."], "notes_on_the_results": {"doubts": ["In DFT 3 of its 4 starts didn't stay whole, and the lowest of those became Al(C2H5)(MeCp)* + C2H5*, so this minimum may be a high and short-lived one, whose energy is no guide to how strongly the face binds it."]}, "run_times": ["a search for a fragment's poses with the learned potential PET-MAD (168 atoms): 3,199 s on 16 vCPUs (Intel Xeon).", "relaxations with a learned potential, and not DFT (168 atoms): 41 s on one shared H100.", "rev-vdW-DF2 relaxation of a slab, 5 runs (140 to 168 atoms): 65 to 914 s each on 16 vCPUs (AMD EPYC, Intel Xeon).", "rev-vdW-DF2 single point on a slab, with a search for lower electronic states, 3 runs (140 to 168 atoms): 54 to 540 s each on 16 vCPUs (AMD EPYC).", "r²SCAN+rVV10 single point on a slab, with a search for lower electronic states, 2 runs (140 to 168 atoms): 201 to 318 s each on 16 vCPUs (AMD EPYC, Intel Xeon).", "optB88-vdW single point on a slab, with a search for lower electronic states, 2 runs (140 to 168 atoms): 87 to 157 s each on 16 vCPUs (Intel Xeon).", "RPBE single point on a slab, with a search for lower electronic states, 2 runs (140 to 168 atoms): 33 to 53 s each on 16 vCPUs (AMD EPYC).", "rev-vdW-DF2 force constants of an adsorbate by finite differences in the DFT code, 5 runs (168 atoms): 1,014 to 1,736 s each on 16 vCPUs (AMD EPYC)."]}